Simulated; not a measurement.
{"material": "amorphous SiO₂/largely crystalline HfO₂ with an oxide layer of 75% Ac and 25% Mg", "family": "dipole layers between amorphous silica and largely crystalline hafnia", "design": {"dopant": "Mg", "codopant": "Ac", "share": 75}, "added_cations_1e14_per_cm2": {"Ac": 5.44, "Mg": 1.81}, "method": "Learned potentials made this structure. NEP89 quenched the two films, and PET-MAD relaxed them, and then, with every mass set to 25 u, melted the middle of the stack at 5000 K, held it at 3200 K for 4.5 ps, cooled it to 1400 K in 9 ps and then to 100 K, and relaxed it. r²SCAN at 500 eV (PAW, Γ point, dipole correction) then relaxed it for up to 12 steps, towards 0.12 eV/Å. Atoms tagged 0 stayed where the potentials put them, and those tagged 2 moved as one body. The undoped stacks' and crystalline oxides' values were calculated beforehand in the DFT code, with the same PAW files. A threshold shift is the vacuum step of a blank, which is the same stack with a layer of HfO₂, less this stack's.", "check_against_measurements": "This method missed its check: for six elements, differences between mean shifts were 0.32 V off, where 0.25 was allowed and predicting no change gives 0.44. That supports a large change's direction, and not its size. The other quantities are unchecked. No measured shift was compared for Ac.", "limits": "There is no silicon channel, gate metal or fixed charge, and the layer was put at the interface by hand. The potentials have no explicit long-range electrostatics. PET-MAD's energies favour large dipoles more than r²SCAN's do, so it probably exaggerates differences between layers. The slab's free faces can set its gap. The melt's height is fixed by an assumed volume for each oxide, which the added thickness mostly repeats.", "note": "This is one small glass. Its step scatters from glass to glass by 0.6 to 1.2 V, depending on the layer, so only the mean of many is a prediction. A state's shares are as the DFT code divides it among the atoms, and another division would give other shares.", "zero_of_the_shifts": "The blank only adds HfO₂ to HfO₂, which should shift nothing, yet its vacuum step lies 0.26 ± 0.05 V from that of the stack with no layer, for an unknown cause. So the zero of these shifts is unsure by about that much, and those from the blank were mostly more negative than the measured ones.", "threshold_shift_of_all_cells_V": {"mean": -0.437, "standard_error": 0.076, "cells": 127, "mean_from_the_stack_with_no_layer": -0.168}, "r2SCAN": {"vacuum_step_hafnia_less_silica_eV": -2.786, "slab_gap_eV": 3.172, "highest_filled_state_shares": {"O": 0.91, "Si": 0.02, "Hf": 0.0, "Ac": 0.06, "Mg": 0.0}, "lowest_empty_state_shares": {"O": 0.39, "Si": 0.0, "Hf": 0.61, "Ac": 0.0, "Mg": 0.0}, "threshold_shift_V": 1.358, "largest_force_left_eV_per_angstrom": 0.058, "dopants": {"Ac": {"effective_coordination_number": 5.37, "oxygen_bond_angstrom": 2.539, "share_of_its_oxygens_on_Si": 0.67, "share_of_its_oxygens_on_Hf": 0.29}, "Mg": {"effective_coordination_number": 4.22, "oxygen_bond_angstrom": 2.016, "share_of_its_oxygens_on_Si": 0.11, "share_of_its_oxygens_on_Hf": 0.67}}, "Si_O_Si_bridges": 41, "oxygens_on_one_Si": 14, "O_O_bonds": 0}, "structure_from_the_learned_potentials": {"cell_angstrom": [10.5, 10.5, 29.0], "elements": "O Si Si Si O O O Si O O O Si Si O Si O Si Si Si O Si O O Si O O O Si Si O O O O O Si O O Si O O Si O O O O Si O O Si O O O O Si O Si O O O Si Si O O Si O O O O O O O O O O O O O O O Hf O O O Hf O O O Hf O O Hf O Hf O O O O Hf O O O Hf O O Hf O O Hf Hf Hf O O O Hf O Hf O O O O O Hf Hf Hf Hf O O O Hf Hf O O Hf O O O Hf Hf Hf O Hf O O O O Ac Ac O O O Mg Ac Ac O O O Mg Ac O O O O Ac", "tags": "0011110000011011100100011010011000111010011111001101010011111000110111101221211111121212122121112112222112212112212122121212211112221222112122211111111111111111111", "positions_angstrom": [[3.377, 3.662, 5.684], [4.443, 4.417, 6.668], [7.27, 6.726, 8.81], [3.437, 1.203, 16.516], [6.737, 6.279, 10.293], [1.339, 0.436, 12.194], [4.053, 10.207, 8.133], [3.452, 9.07, 7.13], [10.32, 10.194, 5.498], [0.429, 7.787, 6.781], [9.6, 4.135, 6.996], [0.924, 1.713, 11.346], [4.351, 0.283, 9.607], [0.727, 4.237, 5.041], [7.327, 4.288, 12.705], [3.724, 1.815, 9.736], [9.667, 8.487, 9.994], [1.226, 7.245, 8.13], [0.24, 4.218, 8.114], [4.004, 2.269, 15.511], [5.361, 7.169, 6.613], [0.87, 9.965, 7.953], [9.397, 2.346, 5.007], [5.119, 9.591, 15.108], [0.807, 1.403, 9.727], [4.699, 8.564, 6.226], [5.967, 3.103, 9.834], [9.644, 3.925, 5.409], [10.428, 0.563, 8.628], [3.855, 9.124, 14.211], [9.451, 10.066, 9.522], [4.219, 6.012, 6.546], [7.773, 5.666, 7.64], [6.551, 6.678, 5.621], [4.442, 4.853, 12.174], [4.879, 6.434, 12.166], [10.136, 3.864, 9.571], [0.819, 9.331, 6.453], [3.763, 9.834, 10.734], [2.749, 7.837, 7.968], [1.814, 3.294, 5.887], [8.532, 7.678, 9.147], [3.214, 4.752, 13.256], [9.727, 0.618, 14.628], [8.219, 4.098, 11.37], [1.632, 4.432, 12.688], [6.019, 4.172, 6.276], [0.948, 5.666, 8.226], [6.75, 1.744, 10.282], [5.986, 0.47, 9.637], [9.992, 1.498, 7.375], [9.668, 8.39, 11.61], [1.41, 1.772, 5.477], [4.388, 3.287, 9.605], [2.364, 9.515, 6.002], [7.235, 5.285, 6.131], [5.703, 3.987, 12.746], [3.913, 4.342, 10.754], [0.633, 7.885, 9.529], [9.125, 3.05, 10.54], [6.443, 6.93, 11.773], [4.112, 3.984, 8.193], [5.928, 7.349, 8.14], [10.37, 1.303, 5.793], [6.683, 8.444, 12.056], [9.865, 2.146, 11.687], [1.483, 3.366, 7.485], [8.238, 2.043, 9.632], [6.28, 0.108, 14.664], [1.175, 5.865, 12.114], [7.36, 5.956, 12.802], [8.346, 4.826, 5.014], [7.925, 3.639, 14.035], [3.421, 5.261, 22.175], [10.42, 0.01, 22.172], [8.666, 1.277, 20.344], [6.919, 7.788, 21.985], [6.516, 4.028, 18.532], [5.085, 5.129, 16.308], [3.578, 7.995, 19.887], [5.189, 6.62, 20.223], [1.87, 5.289, 16.573], [6.816, 9.214, 18.136], [10.421, 3.787, 23.561], [1.704, 1.334, 20.264], [8.669, 2.493, 23.932], [8.845, 3.768, 19.621], [1.67, 1.123, 22.455], [6.967, 6.638, 18.144], [5.169, 7.745, 23.941], [3.421, 3.785, 23.558], [5.316, 9.181, 20.192], [5.172, 1.122, 22.455], [1.745, 6.883, 20.222], [3.256, 9.669, 18.897], [6.995, 1.225, 18.328], [3.419, 2.534, 21.972], [8.78, 10.339, 18.561], [5.158, 1.585, 20.233], [1.674, 4.933, 23.992], [3.42, 0.007, 22.169], [8.67, 6.379, 22.472], [1.669, 2.493, 23.926], [10.221, 1.319, 18.228], [1.861, 5.472, 18.465], [8.67, 10.19, 23.989], [10.421, 5.263, 22.18], [6.938, 7.882, 19.854], [10.419, 9.042, 23.568], [7.666, 8.014, 16.291], [8.574, 8.408, 14.549], [5.17, 2.492, 23.927], [10.413, 2.538, 21.974], [8.556, 5.166, 17.964], [5.171, 4.932, 23.991], [10.251, 7.666, 19.897], [10.411, 7.789, 21.986], [8.668, 7.746, 23.947], [0.285, 9.278, 18.956], [6.919, 2.536, 21.972], [8.667, 3.594, 16.8], [8.67, 1.126, 22.458], [7.115, 2.586, 19.813], [5.172, 6.374, 22.469], [6.922, 3.785, 23.56], [8.586, 9.039, 20.068], [4.489, 10.361, 16.546], [3.737, 4.432, 19.157], [5.216, 10.499, 18.666], [3.42, 9.041, 23.564], [6.922, 5.261, 22.177], [1.671, 10.188, 23.986], [10.367, 2.484, 19.844], [5.169, 10.188, 23.987], [1.668, 7.746, 23.939], [8.672, 4.934, 23.993], [5.19, 5.528, 18.221], [3.276, 2.619, 19.833], [6.92, 9.04, 23.567], [3.506, 6.877, 18.122], [1.67, 6.375, 22.469], [6.921, 0.008, 22.172], [3.418, 7.786, 21.984], [8.533, 6.544, 20.334], [9.12, 9.299, 16.912], [9.82, 6.514, 13.62], [3.283, 6.662, 15.297], [0.683, 4.17, 13.974], [3.797, 1.662, 18.103], [10.378, 6.088, 18.511], [1.541, 0.135, 18.467], [2.333, 8.863, 12.188], [0.001, 2.498, 15.561], [1.403, 3.656, 19.252], [1.072, 7.978, 14.507], [1.883, 0.812, 16.556], [10.281, 9.362, 15.268], [6.318, 2.957, 15.68], [6.923, 1.575, 11.855], [5.698, 8.155, 15.697], [8.632, 6.281, 16.232], [1.728, 3.09, 11.747], [8.078, 10.273, 12.865]]}, "structure_after_r2SCAN": {"cell_angstrom": [10.5, 10.5, 29.0], "elements": "O Si Si Si O O O Si O O O Si Si O Si O Si Si Si O Si O O Si O O O Si Si O O O O O Si O O Si O O Si O O O O Si O O Si O O O O Si O Si O O O Si Si O O Si O O O O O O O O O O O O O O O Hf O O O Hf O O O Hf O O Hf O Hf O O O O Hf O O O Hf O O Hf O O Hf Hf Hf O O O Hf O Hf O O O O O Hf Hf Hf Hf O O O Hf Hf O O Hf O O O Hf Hf Hf O Hf O O O O Ac Ac O O O Mg Ac Ac O O O Mg Ac O O O O Ac", "tags": "0011110000011011100100011010011000111010011111001101010011111000110111101221211111121212122121112112222112212112212122121212211112221222112122211111111111111111111", "positions_angstrom": [[3.377, 3.662, 5.684], [4.443, 4.417, 6.668], [7.247, 6.695, 8.809], [3.333, 0.938, 16.148], [6.688, 6.19, 10.254], [1.278, 0.418, 12.178], [4.053, 10.207, 8.133], [3.452, 9.07, 7.13], [10.32, 10.194, 5.498], [0.429, 7.787, 6.781], [9.6, 4.135, 6.996], [0.926, 1.684, 11.3], [4.379, 0.249, 9.615], [0.727, 4.237, 5.041], [7.34, 4.216, 12.607], [3.758, 1.782, 9.727], [9.648, 8.471, 9.95], [1.226, 7.245, 8.13], [0.24, 4.218, 8.114], [3.874, 2.0, 15.133], [5.361, 7.169, 6.613], [0.87, 9.965, 7.953], [9.397, 2.346, 5.007], [5.071, 9.401, 14.789], [0.825, 1.388, 9.689], [4.699, 8.564, 6.226], [5.999, 3.094, 9.737], [9.644, 3.925, 5.409], [10.428, 0.563, 8.628], [3.78, 8.963, 13.944], [9.441, 10.057, 9.514], [4.219, 6.012, 6.546], [7.773, 5.666, 7.64], [6.551, 6.678, 5.621], [4.448, 4.753, 12.142], [4.838, 6.34, 12.168], [10.162, 3.861, 9.564], [0.819, 9.331, 6.453], [3.78, 9.786, 10.71], [2.749, 7.837, 7.968], [1.814, 3.294, 5.887], [8.502, 7.658, 9.148], [3.224, 4.565, 13.203], [9.544, 0.433, 14.51], [8.254, 4.138, 11.275], [1.677, 4.388, 12.517], [6.019, 4.172, 6.276], [0.948, 5.666, 8.226], [6.774, 1.754, 10.224], [6.016, 0.445, 9.65], [9.992, 1.498, 7.375], [9.69, 8.349, 11.554], [1.41, 1.772, 5.477], [4.41, 3.248, 9.568], [2.364, 9.515, 6.002], [7.235, 5.285, 6.131], [5.718, 3.89, 12.689], [3.938, 4.303, 10.707], [0.627, 7.893, 9.511], [9.132, 3.033, 10.493], [6.383, 6.846, 11.729], [4.112, 3.984, 8.193], [5.928, 7.349, 8.14], [10.37, 1.303, 5.793], [6.609, 8.369, 11.929], [9.874, 2.146, 11.642], [1.483, 3.366, 7.485], [8.266, 2.029, 9.564], [6.196, -0.019, 14.403], [1.374, 5.871, 11.964], [7.308, 5.887, 12.748], [8.346, 4.826, 5.014], [8.002, 3.567, 13.895], [3.336, 4.996, 21.795], [10.335, -0.255, 21.792], [8.593, 0.993, 19.988], [6.834, 7.523, 21.605], [6.448, 3.82, 18.267], [5.028, 4.85, 15.982], [3.482, 7.736, 19.505], [5.095, 6.368, 19.893], [1.806, 4.981, 16.248], [6.738, 8.995, 17.794], [10.336, 3.522, 23.181], [1.618, 1.07, 19.919], [8.584, 2.228, 23.552], [8.778, 3.5, 19.335], [1.585, 0.858, 22.075], [6.842, 6.412, 17.791], [5.084, 7.48, 23.561], [3.336, 3.52, 23.178], [5.225, 8.917, 19.822], [5.087, 0.858, 22.075], [1.666, 6.612, 19.889], [3.177, 9.426, 18.549], [6.925, 0.994, 17.949], [3.334, 2.269, 21.592], [8.684, 10.089, 18.21], [5.079, 1.314, 19.873], [1.589, 4.668, 23.612], [3.335, -0.258, 21.789], [8.585, 6.114, 22.092], [1.584, 2.228, 23.546], [10.145, 1.04, 17.863], [1.792, 5.194, 18.097], [8.586, 9.925, 23.609], [10.336, 4.998, 21.8], [6.838, 7.632, 19.471], [10.334, 8.778, 23.188], [7.612, 7.77, 15.958], [8.531, 8.25, 14.303], [5.085, 2.227, 23.547], [10.328, 2.273, 21.594], [8.463, 4.931, 17.651], [5.086, 4.667, 23.611], [10.176, 7.397, 19.51], [10.326, 7.525, 21.606], [8.582, 7.482, 23.567], [0.269, 9.028, 18.697], [6.834, 2.271, 21.592], [8.639, 3.346, 16.594], [8.585, 0.861, 22.078], [7.049, 2.336, 19.43], [5.087, 6.11, 22.089], [6.837, 3.52, 23.18], [8.508, 8.757, 19.698], [4.429, 10.137, 16.238], [3.647, 4.174, 18.818], [5.13, 10.26, 18.305], [3.335, 8.776, 23.184], [6.837, 4.996, 21.797], [1.586, 9.923, 23.606], [10.289, 2.212, 19.449], [5.084, 9.923, 23.607], [1.582, 7.482, 23.559], [8.587, 4.669, 23.613], [5.104, 5.258, 17.843], [3.184, 2.362, 19.441], [6.835, 8.776, 23.187], [3.424, 6.634, 17.766], [1.585, 6.111, 22.089], [6.836, -0.257, 21.792], [3.333, 7.521, 21.604], [8.436, 6.271, 19.967], [9.114, 8.927, 16.703], [9.813, 6.342, 13.413], [3.204, 6.565, 14.985], [0.617, 4.136, 13.706], [3.696, 1.424, 17.736], [10.314, 5.821, 18.168], [1.462, -0.124, 18.098], [2.179, 8.743, 11.974], [-0.035, 2.362, 15.238], [1.326, 3.354, 18.842], [1.044, 7.835, 14.364], [1.797, 0.495, 16.206], [10.254, 9.206, 15.062], [6.234, 2.608, 15.262], [6.972, 1.672, 11.801], [5.655, 7.968, 15.356], [8.572, 6.045, 15.938], [1.773, 3.049, 11.592], [8.083, 10.17, 12.64]]}, "run_times": ["melt and quench of 2 cells with the learned potential PET-MAD, 64 runs (163 atoms): 2,132 to 4,833 s each on 4 vCPUs (AMD EPYC, Intel Xeon).", "r²SCAN relaxation, 127 runs (163 atoms): 269 to 2,180 s each on 16 vCPUs (AMD EPYC, Intel Xeon).", "HSE06 single point, 4 runs (163 atoms): 701 to 1,604 s each on 16 vCPUs (AMD EPYC, Intel Xeon)."]}